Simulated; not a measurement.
{"formula": "Ni3Cu", "space_group": "R-3m", "property": "optical response and colour of a metal", "method": {"name": "r²SCAN", "program": "dft", "known_error": "In our tests on 21 metals, its reflectance near 633 nm missed the measured one by 4 percentage points in the median, but by 19 to 28 in copper, TiN and AuAl₂, and in an earlier test by 38 in VN."}, "notes": ["The spectrum is that of independent particles, without local fields or spin–orbit coupling. The free electrons' damping isn't calculated, but taken as 0.1 eV. The transitions between bands are smeared by 0.1 eV, and their lifetimes, which would smooth peaks and dips, are left out.", "A reflectance is a flat surface's at normal incidence, and the colour is that of its mirror reflection in daylight. They and ε are means over polarisations. The film is free-standing and has that mean ε, and the sunlight is AM1.5G. The sphere is far smaller than the wavelength, and a value for a range is a mean over photon energy.", "r²SCAN puts the filled d bands of Cu too high, so any transitions from them begin too low, in a true metal by some tenths of an eV. These are the figures of the magnetic order that is given, and can change much with that order. The plasma energy and colour can be far off if the moments are false.", "The lowest plasmon is taken as the first energy at which ε₁ rises through zero with an ε₂ under 2, or under 5 if that zero is sharp.", "The remaining notes are on the crystal's structure and ground state.", "r²SCAN can give a metal moments that are too large, or that the real one lacks, and can choose the wrong order."], "structure": {"cell": {"a": 7.865, "c": 2.408}, "sites": [["Ni", "9d", 0.5, 0, 0.5], ["Cu", "3b", 0, 0, 0.5]], "relaxed_in": "r²SCAN", "starting_structure": "a calculated one from the Alexandria database"}, "values": {"unscreened_plasma_energy_of_free_electrons_eV": 6.14, "least_unscreened_plasma_energy_over_polarisations_eV": 5.96, "polarisation_of_plasmon_and_onset": "none, as they are those of the mean ε", "lowest_plasmon_eV": null, "interband_onset_eV": null, "reflectance_percent": {"450 nm": 58, "550 nm": 64, "633 nm": 68, "650 nm": 69}, "permittivity_at_633_nm": {"ε1": -12, "ε2": 15}, "interband_ε2": {"0.5 eV": 73, "0.75 eV": 45, "1 eV": 33, "1.25 eV": 29, "1.5 eV": 24, "2 eV": 15, "3 eV": 10, "5 eV": 5.7}, "plasmonic_quality_−ε1/ε2_at_633_nm": 0.77, "colour_CIELAB": {"L*": 84, "a*": 1, "b*": 5, "C*": 6}, "sunlight_absorbed_by_an_opaque_piece_percent": 29, "daylight_through_a_10_nm_film_percent": 28, "width_of_hyperbolic_range_eV": 0.0, "absorption_of_a_small_sphere_in_water_um2_per_um3": {"400 to 700 nm": 19, "700 to 1350 nm": 3.6}, "mean_interband_ε2_from_800_to_2500_nm": 38}, "ground_state": {"method": "r²SCAN", "program": "dft", "energy_above_hull_meV_per_atom": 123, "magnetic_order": "ferromagnetic"}, "notes_on_the_results": {"notes": ["The free electrons' plasma energy is 6.14 eV (6.0 across c and 6.5 along c). The mean ε₁ first rises through zero at 4.76 eV, but with an ε₂ of 4.2 that is too damped to count as a plasmon. With such a loss a zero counts only if its width is under a fifth of its energy, and this one's width is 1.14 eV. The mean ε has no plasmon up to 24 eV.", "Up to 8 eV, the mean ε₂ of the transitions between bands has a local peak of 8.8 at 5.6 eV. It is already over 1 at 0.3 eV, the lowest energy that is looked at, so no onset is given.", "At 633 nm, depending on the polarisation, it reflects 69% across c and 66% along c, a contrast of 3 points.", "Between 0.5 and 5 eV, a small sphere of it in water absorbs with its most prominent peak at 4.45 eV, where its cross-section for each volume is 84 μm² per μm³ and ε is −1.5 + 4.7i. The sphere's plasmon needs ε₁ near −3.5 and a small ε₂.", "From 7.83 eV to 7.90 eV, ε₁ is negative for one polarisation and positive for another. But to count as hyperbolic it has to be larger in size than ε₂ in both, and no such range is 0.05 eV wide. Within that stretch it comes nearest at 7.87 eV, where ε is 0.04 + 2.6i across c and −0.04 + 2.5i along c.", "The remaining notes are on the crystal's structure and ground state.", "The search of magnetic orders also led to another form, with space group C2/m and 10.78 Å³ per atom, which is 9 meV per atom lower.", "Another structure of this formula, one from Alexandria in space group R-3m too but with its atoms arranged differently, lies 98 meV per atom below the crystal."]}, "run_times": {"this_property": ["r²SCAN single point with independent-particle optics (4 atoms, 5,488 k-points, 70 bands, k·p interpolation between the k-points, spin-polarised): 2.2 min on 16 vCPUs (Intel Xeon)."]}}